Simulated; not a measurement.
{"what": "The passage of one Au atom through monolayer 1T-PtSe₂ with one Se vacancy in the upper face.", "series": ["Metals through monolayer 1T-PtSe₂ with one Se vacancy in the upper face (the metal changes)", "Au through openings in monolayer 1T-PtSe₂ (the opening changes)", "Au through sheets with one chalcogen vacancy in the upper face (the sheet changes)"], "method": "Plane-wave PAW DFT in our DFT code, with a smooth cutoff about 570 eV, Gaussian smearing of 0.01 eV, a dipole correction and a search for lower electronic states at each minimum and top. Structures, and every value that names no other method, are from r²SCAN+rVV10 on Γ alone, at its own lattice constant. The values of HSE06+rVV10, rev-vdW-DF2, RPBE are single points at those structures, and not their own minima or saddles. HSE06's rVV10 has our DFT code's own fitted damping. RPBE has no dispersion. Each value under energies includes the change that r²SCAN+rVV10 gave on a Γ-centred 3×3 k-mesh. The periodic cell is neutral, with one guest, and the sheet free-standing, with no substrate, metal film or field. Energies are static, with no zero-point or thermal terms, and with collinear spin and no spin–orbit coupling.", "search": "The learned potential PET-MAD-S 1.6 proposed the structures: it dropped the atom on up to ten spots of each face (or of one, where they're alike) and put it at 16 random places in the sheet, all within 2.7 Å of the defect's middle, and relaxed 14 ways through, of which 2 had their minima relaxed in DFT. The minima and tops given here were then relaxed in r²SCAN+rVV10, with every atom free and the cell fixed, the tops by a climbing elastic band. The atom was also dropped into the widest channel in r²SCAN+rVV10 itself. The path is the lowest over all those hops, which may be joined through copies by symmetry. Hops that looked far lower than the highest weren't climbed. No path was tried on which the atom stays behind in place of one of the sheet's, so a lower route may exist.", "lab_check": "The barriers are unchecked, as we found no measured one for a metal's passage through a known opening. Against related measurements, mostly on supported sheets or bulk crystals, r²SCAN+rVV10 missed two of our marks. Taking a top under the free atom's energy plus 0.3 eV as passable, it gave 4 of 5 reported outcomes (3 of them inferred with DFT's help), but not the only one that was blocked, Au at bilayer silica. For K on graphene it gave a binding 46% (0.46 eV) stronger, and a height just over 7% lower, than those on graphite, against marks of 25% and 7%. It met our marks on 6 bond lengths in graphene's holes (1.2% off on average; 4 are EXAFS fits of N-doped carbon powders) and on adatoms' sites and magnetism (5 of 6 right, but not Co's site).", "known_errors": "The search can miss a lower path or minimum. A second one, with other random starts and twice the effort, moved 5 of 58 random cases' barriers by over 0.1 eV: one down by 0.4 eV (53%), and four up by 8 to 14%. Another learned potential led DFT to a barrier over 0.1 eV lower in 2 of 27 (by 4 to 5%), and to such a deeper minimum in 1 of 28 (by 7% of its binding). Cells about twice as large moved 10 barriers by 0.05 eV on average (1.5% of their mean, but 45% of the smallest), and their binding energies by up to 7%, though the cases that depend most on the k-mesh weren't among them. In 4 cases VASP, on the same structures, differed by up to 0.02 eV in the barrier (at most 8%) and up to 0.13 eV in the binding energy (29% of that one).", "definitions": "A minimum counts if the guest has pulled none of the sheet's atoms from its place and lies within 3.5 Å of the defect's axis, or else only where no other was found. A landing is the lowest such one that an atom dropped from that side relaxed into, which can lie within the sheet, or at which the proposed paths stopped at over 1.8 Å from the middle on that side, if the way from there has the same top. A barrier is the path's top over that landing, so it leaves out the energy to get away again afterwards. The binding energy is the free atom's and the empty sheet's, less that of the deepest minimum that counts, which needn't lie on the path. A height is over the sheet's middle plane, as that lies about the atom. The solid metal is fcc Au.", "empty_sheet": {"cell": "Pt16Se31", "unstrained_lattice_constant_A": 3.684, "faces_are_alike": false, "widest_straight_channel_radius_to_the_nuclei_A": 2.09, "cell_moment_muB": {"r²SCAN+rVV10": 0.0, "HSE06+rVV10": 0.0, "rev-vdW-DF2": 0.0, "RPBE": 0.0}, "highest_filled_and_lowest_empty_level_from_the_upper_vacuum_eV": {"r²SCAN+rVV10": [-5.75, -4.65], "HSE06+rVV10": [-5.93, -4.52]}, "about": "This is the lowest form that was found from starts near the plain cut. One whose atoms have hopped to other sites could be lower.", "largest_move_as_the_opening_relaxed_A": 0.09}, "free_atom_moment_muB": {"r²SCAN+rVV10": 1.0, "HSE06+rVV10": 1.0, "rev-vdW-DF2": 1.0, "RPBE": 1.0}, "outcome": "On the way from below the atom meets a trap, out of which it has to climb about 0.9 eV in r²SCAN+rVV10, more than the barrier from that side.", "energies": {"barrier_from_above_eV": {"r²SCAN+rVV10": 2.57, "HSE06+rVV10": 2.68, "rev-vdW-DF2": 2.37, "RPBE": 2.38}, "barrier_from_below_eV": {"r²SCAN+rVV10": 0.52, "HSE06+rVV10": 0.64, "rev-vdW-DF2": 0.69, "RPBE": 1.04}, "binding_energy_eV": {"r²SCAN+rVV10": 3.63, "HSE06+rVV10": 3.46, "rev-vdW-DF2": 3.13, "RPBE": 2.12}, "top_over_the_free_atom_eV": {"r²SCAN+rVV10": -1.06, "HSE06+rVV10": -0.77, "rev-vdW-DF2": -0.75, "RPBE": 0.26}, "deepest_minimum_over_the_solid_metal_eV": {"r²SCAN+rVV10": 0.19}, "top_over_the_solid_metal_eV": {"r²SCAN+rVV10": 2.75}, "deepest_minimum_over_an_adatom_on_the_perfect_sheet_eV": {"r²SCAN+rVV10": -2.09, "HSE06+rVV10": -2.1, "rev-vdW-DF2": -1.73, "RPBE": -1.42}, "top_over_an_adatom_on_the_perfect_sheet_eV": {"r²SCAN+rVV10": 0.47, "HSE06+rVV10": 0.59, "rev-vdW-DF2": 0.64, "RPBE": 0.97}}, "agreement": {"barrier_from_above": "The 4 functionals span 0.31 eV (12% of r²SCAN+rVV10's value), and agree on the sign.", "binding_energy": "The 4 functionals span 1.51 eV (42% of r²SCAN+rVV10's value), and agree on the sign.", "top_over_the_free_atom": "The 4 functionals span 1.32 eV (125% of r²SCAN+rVV10's value), and differ in sign."}, "rates": {"about": "log₁₀ of the passages a second of an atom at the upper landing, by Arrhenius's law with an assumed, and not calculated, attempt frequency of 10¹³ per second. It leaves out getting away on the far side, and the atom's leaving by easier ways.", "at_100_C": {"r²SCAN+rVV10": -21.7, "HSE06+rVV10": -23.2, "rev-vdW-DF2": -19.0, "RPBE": -19.1, "spread_in_decades": 4.2}, "at_400_C": {"r²SCAN+rVV10": -6.2, "HSE06+rVV10": -7.1, "rev-vdW-DF2": -4.7, "RPBE": -4.8, "spread_in_decades": 2.3}}, "landing_from_above": {"height_A": 1.51, "nearest_neighbours_A": {"Pt": [2.61, 2.61, 2.66]}, "guest_hirshfeld_moment_muB": 0.11, "guest_bader_charge_e": 0.02, "largest_move_of_a_sheet_atom_A": 0.18, "cell_moment_muB": {"r²SCAN+rVV10": 1.0, "HSE06+rVV10": 1.0, "rev-vdW-DF2": 1.0, "RPBE": 1.0}, "highest_filled_and_lowest_empty_level_from_the_upper_vacuum_eV": {"r²SCAN+rVV10": [-4.69, -4.46], "HSE06+rVV10": [-4.98, -4.34]}}, "landing_from_below": {"height_A": -3.05, "nearest_neighbours_A": {"Se": [2.69, 2.69, 2.7]}, "guest_hirshfeld_moment_muB": 0.17, "guest_bader_charge_e": 0.01, "largest_move_of_a_sheet_atom_A": 0.06, "cell_moment_muB": {"r²SCAN+rVV10": 1.0, "HSE06+rVV10": 1.0, "rev-vdW-DF2": 1.0, "RPBE": 1.0}, "about_the_moments": "On the finer k-mesh r²SCAN+rVV10 gives the cell 0.78 μB, so these moments, and the splitting of any levels, come partly from the coarser one.", "highest_filled_and_lowest_empty_level_from_the_upper_vacuum_eV": {"r²SCAN+rVV10": [-5.33, -5.04], "HSE06+rVV10": [-5.48, -4.91]}}, "top_of_the_path": {"height_A": 1.15, "nearest_neighbours_A": {"Pt": [2.6, 2.62, 2.65]}, "guest_hirshfeld_moment_muB": 0.04, "guest_bader_charge_e": -0.02, "sheet_bonds_opened": ["Pt–Se from 2.47 to 3.91 Å", "Pt–Se from 2.47 to 3.35 Å"], "largest_move_of_a_sheet_atom_A": 1.39, "cell_moment_muB": {"r²SCAN+rVV10": 1.0, "HSE06+rVV10": 1.0, "rev-vdW-DF2": 1.0, "RPBE": 1.0}, "highest_filled_and_lowest_empty_level_from_the_upper_vacuum_eV": {"r²SCAN+rVV10": [-5.43, -5.22], "HSE06+rVV10": [-5.66, -5.05]}, "energy_of_bending_the_sheet_alone_eV": 3.05}, "path": {"about": "From above to below, in r²SCAN+rVV10, without the finer mesh. Energies count from the landing from above, and the images' include the smearing's entropy.", "steps": [{"minimum_eV": 0.0, "height_A": 1.51, "nearest_neighbours_A": {"Pt": [2.61, 2.61, 2.66]}}, {"hop": "climbed", "top_eV": 2.41, "images_height_A": [1.51, 1.45, 1.15, 0.62, 0.08, -0.76], "images_eV": [0.0, 0.92, 2.41, 2.2, 2.16, 2.1], "images_cell_moment_muB": [1.0, 1.0, 1.0, 1.0, 1.0, 1.0]}, {"minimum_eV": 2.1, "height_A": -0.76, "nearest_neighbours_A": {"Se": [2.44, 2.44], "Pt": [2.75, 2.83, 2.83]}}, {"hop": "climbed", "top_eV": 2.33, "images_height_A": [-0.76, -1.5, -1.82, -1.82, -2.15], "images_eV": [2.1, 2.33, 2.24, 2.24, 2.18], "images_cell_moment_muB": [1.0, 1.0, 1.0, 1.0, 1.0]}, {"minimum_eV": 2.18, "height_A": -2.15, "nearest_neighbours_A": {"Se": [2.36, 2.51], "Pt": [2.64]}}, {"hop": "climbed", "top_eV": 2.25, "images_height_A": [-2.15, -2.37, -2.37, -3.03, -3.05], "images_eV": [2.18, 2.25, 1.47, 2.09, 1.78], "images_cell_moment_muB": [1.0, 1.0, 1.0, 1.0, 1.0], "its_dips_relaxed": [{"minimum_eV": 1.47, "height_A": -2.35, "nearest_neighbours_A": {"Se": [2.37, 2.51], "Pt": [2.75]}}]}, {"minimum_eV": 1.78, "height_A": -3.05, "nearest_neighbours_A": {"Se": [2.69, 2.69, 2.7]}}], "crosses_this_far_from_the_axis_A": 0.7, "higher_paths_tops_eV": [2.44]}, "structures": {"about": "Cartesian positions in Å, from r²SCAN+rVV10, of the guest and of 24 of the sheet's atoms about its way.", "cell": [[14.737, 0.0, 0.0], [-7.368, 12.763, 0.0], [0.0, 0.0, 17.0]], "empty": ["Pt -1.81 1.04 -0.08", "Se -1.84 -1.06 -1.37", "Pt -3.67 4.24 0.03", "Se -1.80 3.12 1.31", "Se -3.71 2.14 -1.32", "Pt 0.00 -2.09 -0.08", "Se 1.81 -3.12 1.31", "Se 0.00 -4.29 -1.31", "Pt 1.81 1.04 -0.08", "Se 3.61 0.00 1.31", "Se 1.84 -1.06 -1.37", "Pt 0.00 4.24 -0.02", "Se 1.80 3.13 1.31", "Se 0.00 2.12 -1.37", "Se -1.85 5.31 -1.32", "Pt 3.67 -2.12 -0.02", "Se 3.71 2.14 -1.32", "Pt -5.50 1.06 0.03", "Se -3.61 0.00 1.31", "Se -5.52 -1.05 -1.32", "Pt -1.83 -5.30 0.03", "Pt -3.67 -2.12 -0.02", "Se -1.81 -3.12 1.31", "Se -3.67 -4.26 -1.32"], "landing_from_above": ["Au 0.00 0.03 1.49", "Pt -1.84 1.09 -0.03", "Se -1.84 -1.04 -1.35", "Pt -3.68 4.25 0.02", "Se -1.82 3.19 1.34", "Se -3.71 2.14 -1.32", "Pt 0.00 -2.13 -0.07", "Se 1.81 -3.18 1.28", "Se 0.00 -4.42 -1.43", "Pt 1.84 1.09 -0.03", "Se 3.63 -0.01 1.34", "Se 1.84 -1.04 -1.35", "Pt 0.00 4.27 0.00", "Se 1.82 3.18 1.34", "Se 0.00 2.15 -1.34", "Se -1.85 5.32 -1.32", "Pt 3.67 -2.12 -0.01", "Se 3.71 2.14 -1.32", "Pt -5.51 1.06 0.03", "Se -3.63 -0.01 1.34", "Se -5.52 -1.06 -1.31", "Pt -1.84 -5.33 -0.01", "Pt -3.67 -2.12 -0.01", "Se -1.80 -3.18 1.28", "Se -3.68 -4.25 -1.33"], "landing_from_below": ["Au -0.01 0.00 -3.13", "Pt -1.81 1.05 -0.11", "Se -1.80 -1.04 -1.43", "Pt -3.67 4.24 0.03", "Se -1.80 3.11 1.29", "Se -3.72 2.15 -1.33", "Pt 0.00 -2.09 -0.11", "Se 1.79 -3.11 1.29", "Se 0.00 -4.30 -1.32", "Pt 1.81 1.05 -0.11", "Se 3.59 0.00 1.29", "Se 1.81 -1.04 -1.42", "Pt 0.00 4.25 -0.01", "Se 1.80 3.11 1.29", "Se 0.00 2.08 -1.43", "Se -1.84 5.32 -1.31", "Pt 3.68 -2.13 -0.01", "Se 3.72 2.15 -1.32", "Pt -5.50 1.06 0.03", "Se -3.59 0.00 1.29", "Se -5.53 -1.06 -1.31", "Pt -1.83 -5.30 0.03", "Pt -3.68 -2.13 -0.01", "Se -1.80 -3.11 1.29", "Se -3.69 -4.26 -1.31"], "top_of_the_path": ["Au -0.13 -0.01 1.22", "Pt -2.36 1.42 1.13", "Se -1.87 -1.37 -1.56", "Pt -3.65 4.31 0.11", "Se -1.70 3.65 1.59", "Se -3.49 2.01 -0.90", "Pt 0.00 -2.20 -0.19", "Se 1.82 -3.16 1.23", "Se 0.02 -4.34 -1.45", "Pt 1.86 1.09 -0.09", "Se 3.65 0.00 1.26", "Se 1.84 -1.04 -1.42", "Pt 0.06 4.33 -0.02", "Se 1.87 3.19 1.28", "Se -0.05 2.15 -1.19", "Se -1.84 5.32 -1.31", "Pt 3.67 -2.11 -0.08", "Se 3.73 2.14 -1.39", "Pt -5.54 1.02 0.10", "Se -3.90 -0.31 1.51", "Se -5.53 -1.05 -1.33", "Pt -1.81 -5.34 -0.09", "Pt -3.68 -2.19 -0.09", "Se -1.81 -3.20 1.21", "Se -3.64 -4.28 -1.46"]}, "run_times": ["relaxation with r²SCAN+rVV10 in our DFT code (3 atoms): 9 s on 8 vCPUs (AMD EPYC).", "starting structures, relaxed by the learned potential PET-MAD-S 1.6 (47 atoms): 26 s on 4 vCPUs (AMD EPYC).", "r²SCAN+rVV10 relaxations in our DFT code, with searches for lower electronic states, 23 runs (47 to 48 atoms): 102 to 425 s each on 16 vCPUs (AMD EPYC, Intel Xeon).", "a search for resting places and paths, by the learned potential PET-MAD-S 1.6 (48 atoms): 579 s on 8 vCPUs (Intel Xeon).", "r²SCAN+rVV10 climbing elastic band in our DFT code, with a search for lower electronic states at its top, 4 runs (48 atoms): 971 to 1,680 s each on 16 vCPUs (AMD EPYC).", "single points in our DFT code, with searches for lower electronic states, by r²SCAN+rVV10, rev-vdW-DF2, RPBE, 5 runs (1 to 48 atoms): 49 to 1,080 s each on 16 vCPUs (AMD EPYC).", "HSE06+rVV10 single point in our DFT code, started from r²SCAN+rVV10's, with searches for lower electronic states, 5 runs (1 to 48 atoms): 19 to 49 s each on one H200.", "single points in our DFT code, with searches for lower electronic states, by r²SCAN+rVV10 (47 atoms): 498 s on 16 vCPUs (Intel Xeon).", "r²SCAN+rVV10 relaxation of the solid metal in our DFT code (1 atoms): 13 s on 8 vCPUs (AMD EPYC)."]}